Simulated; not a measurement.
{"formula": "BiCuMgS3", "space_group": "P2_1/m", "property": "relaxed structure and formation energy", "method": {"name": "r²SCAN", "program": "dft", "known_error": "On compounds other than oxides and halides in our tests, it missed measured formation enthalpies by 0.06 eV per atom and volumes by 1.6% on average. Its competing phases and elements may have used any of our builds. Put on one zero, their energies agreed within 0.13 meV per atom in nine of ten, but about one magnetic run in fifty ended in another state."}, "notes": ["A learned potential took the relaxation's first steps, and DFT finished it. No distortion of lower symmetry was looked for, except any that an order of spins or orbitals brings, so the crystal may be unstable against one.", "The values with spin–orbit coupling rest on a further run, with no atom moved. All the others leave it out. In our tests on four compounds of Pb, formation energies lay 0.12 eV per atom below measured enthalpies on average without the coupling, and 0.03 below with it.", "The hull is built from a list of measured and predicted phases of these elements, in the same method. Most of those were relaxed by a learned potential and then loosely by DFT, which in a few left the potential's cell as it was.", "In our tests the cohesive energies of 22 transition metals missed by 0.4 eV per atom on average, and a compound carries its elements' errors in proportion.", "Without spin–orbit coupling, which lowers free atoms of Tl, Pb, Bi and Po, the cohesive energy is too high.", "A label such as S1 counts that element's sites, in the structure's order.", "Our list of phases has no other structure of this formula, so none was compared.", "Its two gaps alone don't show whether spin–orbit coupling has inverted the bands.", "r²SCAN puts Cu's and Ag's filled d levels too high, so such a compound's gap is typically 0.6 to 1.1 eV too narrow, and can close.", "With spin–orbit coupling a gap in r²SCAN is usually too narrow, unless the bands are inverted, so it needn't be nearer the real one than the gap without."], "values": {"formation_energy_eV_per_atom": -0.722, "energy_above_hull_meV_per_atom": 78, "cohesive_energy_eV_per_atom": 3.51, "band_gap_eV": 0.76, "gap_is_direct": true, "least_direct_gap_eV": 0.76, "density_g_per_cm3": 5.43, "volume_Å3_per_atom": 20.01, "magnetic_order": "none", "formation_energy_with_spin_orbit_eV_per_atom": -0.668, "band_gap_with_spin_orbit_eV": 0.17, "least_direct_gap_with_spin_orbit_eV": 0.17, "dimensions_of_bonding": 3, "is_polar": false, "nearest_neighbours_Å": {"Cu–S": 2.32, "Mg–S": 2.51, "Bi–S": 2.81}, "neighbours": {"Bi": "7 S at 2.81 to 3.11 Å and 1 Cu at 3.17 Å", "Cu": "4 S (2 at 2.32, 1 at 2.43 and 1 at 2.44 Å), 2 Cu at 2.47 Å, 1 Bi at 3.17 Å and 2 Mg at 3.18 Å", "Mg": "6 S at 2.51 to 2.71 Å [MgS₆ octahedron, angles 85 to 96°]", "S1": "1 Cu at 2.43 Å, 2 Mg at 2.71 Å and 3 Bi (1 at 2.82 and 2 at 2.92 Å)", "S2": "3 Mg (1 at 2.53 and 2 at 2.66 Å) and 2 Bi at 2.81 Å", "S3": "3 Cu (2 at 2.32 and 1 at 2.44 Å), 1 Mg at 2.51 Å and 2 Bi at 3.11 Å"}, "shortest_distances_of_other_pairs_Å": {"Bi–Mg": 3.82, "Mg–Mg": 3.83, "Bi–Bi": 3.86}, "lowest_mixture_of_other_formulas": [{"formula": "BiCuS2", "space_group": "Pnma", "share_of_atoms": 0.667, "formation_energy_eV_per_atom": -0.361, "structure_is_from": "the Materials Project"}, {"formula": "MgS", "space_group": "Fm-3m", "share_of_atoms": 0.333, "formation_energy_eV_per_atom": -1.677, "structure_is_from": "the Materials Project"}], "energy_above_that_mixture_meV_per_atom": 78}, "structure": {"cell": {"a": 7.793, "b": 3.857, "c": 8.235, "beta": 103.99}, "sites": [["Bi", "2e", 0.1905, 0.25, 0.2154], ["Cu", "2e", 0.0888, 0.25, 0.566], ["Mg", "2e", 0.6665, 0.25, 0.1682], ["S", "2e", 0.0993, 0.25, 0.8631], ["S", "2e", 0.5734, 0.25, 0.8517], ["S", "2e", 0.766, 0.25, 0.4816]], "relaxed_in": "r²SCAN", "before_relaxation": {"source": "a calculated one from the Alexandria database", "space_group": "P2_1/m", "cell": {"a": 7.834, "b": 3.871, "c": 8.277, "beta": 104.06}, "sites": [["Bi", "2e", 0.189, 0.25, 0.2171], ["Cu", "2e", 0.0904, 0.25, 0.5685], ["Mg", "2e", 0.6651, 0.25, 0.1682], ["S", "2e", 0.0976, 0.25, 0.8629], ["S", "2e", 0.5737, 0.25, 0.8525], ["S", "2e", 0.7651, 0.25, 0.4829]]}}, "notes_on_the_results": {"notes": ["Through its 7 S, Bi shares faces with 2 Bi, edges with 2 Bi, 3 Cu and 4 Mg, and corners with 3 Cu and 6 Mg. Through its 4 S, Cu shares edges with 3 Bi, 2 Cu and 2 Mg, and corners with 3 Bi, 2 Cu (Cu–S–Cu 113°) and 1 Mg. Through its 6 S, Mg shares edges with 4 Bi, 2 Cu and 4 Mg, and corners with 6 Bi and 1 Cu.", "The formation energy is relative to rhombohedral Bi, fcc Cu, hcp Mg and orthorhombic S₈.", "No moments survive from a start with parallel spins.", "The band gap is direct, at the zone-boundary point k = (0.5, 0, −0.5). Here k is in the reciprocal axes of the conventional cell."]}, "run_times": {"relaxation_and_ground_state": ["The learned potential PET-MAD, first guess at the structure, which DFT may not use (12 atoms): 17 s on 4 vCPUs (Intel Xeon).", "r²SCAN single point, 4 runs (12 atoms): from 10 s (48 k-points) to 18 s (192 k-points) on 4 vCPUs (AMD EPYC), summing to 53 s.", "r²SCAN relaxation (12 atoms, 80 k-points, 8 steps): 14 s on 16 vCPUs (AMD EPYC).", "r²SCAN single point with band energies (12 atoms, 100 k-points, bands at 162 k-points): 10 s on 16 vCPUs (AMD EPYC).", "r²SCAN single point with band energies (12 atoms, 100 k-points, bands at 25 k-points): 13 s on 4 vCPUs (AMD EPYC).", "r²SCAN+SOC single point with band energies, 2 runs (12 atoms, 48 k-points): 11 s (bands at 13 k-points) and 12 s (with a search for the band edges over many further k-points) on 16 vCPUs (AMD EPYC).", "Together these used 18 vCPU-minutes."]}}